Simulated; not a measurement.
{"formula": "K3CeP2", "space_group": "Ibam", "property": "band gap", "method": {"name": "HSE06, without phonons or spin–orbit coupling", "program": "dft", "known_error": "We have no test on such magnets, and in our tests on 44 magnetic insulators of 3d metals HSE06 missed the measured gap by 0.7 eV on average."}, "notes": ["Coordinates of k are in the reciprocal axes of the conventional cell.", "The remaining notes are on the crystal's structure and ground state.", "r²SCAN leaves the 4f electron of trivalent Ce at the Fermi level, which can make an insulator a metal. A partly filled 4f shell has several states in r²SCAN, and a calculation can end in one that is up to 0.1 eV per atom above the lowest.", "r²SCAN+rVV10 can choose the wrong magnetic order, or give one to a crystal that really has none."], "structure": {"cell": {"a": 7.757, "b": 15.077, "c": 7.392}, "sites": [["K", "4a", 0, 0, 0.25], ["K", "8j", 0.2112, 0.3053, 0], ["Ce", "4b", 0.5, 0, 0.25], ["P", "8j", 0.1995, 0.5996, 0]], "relaxed_in": "r²SCAN+rVV10", "starting_structure": "a calculated one from the Open Quantum Materials Database"}, "values": {"band_gap_eV": 1.74, "gap_type": "indirect", "valence_top_at": "zone-boundary point k = (0, 1, 0)", "conduction_bottom_at": "Γ", "least_direct_gap_eV": 1.9, "least_direct_gap_at": "Γ"}, "ground_state": {"method": "r²SCAN+rVV10", "program": "dft", "energy_above_hull_meV_per_atom": 94, "band_gap_eV": 0.72, "magnetic_order": "antiferromagnetic"}, "run_times": {"this_property": ["HSE06 single point with band energies (12 atoms, 16 k-points, bands at 5 k-points, spin-polarised): 2.9 min on 16 vCPUs (AMD EPYC)."]}}